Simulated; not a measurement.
{"formula": "Zr6Nb2O17", "space_group": "C2", "property": "band gap under pressure", "method": {"name": "r²SCAN, from cells of slightly less and more volume with the shape and atoms relaxed, at 0 K", "program": "dft", "known_error": "In our tests of r²SCAN on nine mostly stiff crystals without moments, the gap's dE/d ln V was on average 1.0 eV from the measured one and its dE/dP 7 meV per GPa, though a soft crystal's error per GPa can be many times that."}, "notes": ["The remaining notes are on the crystal's structure and ground state.", "In a wide-gap oxide of Ti, V, Nb, Ta, Mo or W, the gap in r²SCAN is typically 0 to 15% below the measured edge of absorption, by our tests."], "caution": "Some of these results are doubtful; see the notes after them.", "structure": {"cell": {"a": 41.522, "b": 5.25, "c": 4.98, "beta": 95.91}, "sites": [["Zr", "2a", 0, 0.0031, 0], ["Zr", "2b", 0, 0.5, 0.5], ["Zr", "4c", 0.0648, 0.1277, 0.5385], ["Zr", "4c", 0.1271, 0.1965, 0.1274], ["Zr", "4c", 0.1275, 0.6921, 0.6042], ["Zr", "4c", 0.1903, 0.619, 0.19], ["Zr", "4c", 0.2484, 0.6994, 0.7353], ["Nb", "4c", 0.0653, 0.6298, 0.0794], ["Nb", "4c", 0.1877, 0.123, 0.652], ["O", "4c", 0.0233, 0.1755, 0.714], ["O", "4c", 0.0261, 0.6708, 0.8329], ["O", "4c", 0.0355, 0.3503, 0.2539], ["O", "4c", 0.0353, 0.8379, 0.3024], ["O", "4c", 0.083, 0.3192, 0.8979], ["O", "4c", 0.0843, 0.8054, 0.782], ["O", "4c", 0.0955, 0.4299, 0.3828], ["O", "4c", 0.0953, 0.9146, 0.2876], ["O", "4c", 0.1412, 0.0484, 0.7807], ["O", "4c", 0.1426, 0.5429, 0.9688], ["O", "4c", 0.1583, 0.3898, 0.4426], ["O", "4c", 0.1586, 0.8987, 0.3482], ["O", "4c", 0.1957, 0.257, 0.0025], ["O", "4c", 0.1969, 0.787, 0.8265], ["O", "4c", 0.2178, 0.3982, 0.5193], ["O", "4c", 0.2192, 0.9241, 0.4155], ["O", "4c", 0.244, 0.5597, 0.1065]], "relaxed_in": "r²SCAN", "starting_structure": "a calculated one from the Materials Project"}, "values": {"gap_slope_with_pressure_meV_per_GPa": 2.5, "gap_slope_with_log_volume_eV": -0.45, "least_direct_gap_slope_with_log_volume_eV": null, "hydrostatic_bulk_modulus_GPa": 185}, "ground_state": {"method": "r²SCAN", "program": "dft", "energy_above_hull_meV_per_atom": 20, "band_gap_eV": 3.38, "magnetic_order": "none"}, "notes_on_the_results": {"notes": ["With 2% less and more volume (steps of 0.02 in ln V), and the shape and atoms relaxed, the pressure changes by +4.02 and −3.38 GPa, which is a bulk modulus of 185 GPa. Each 1% of volume changes a by 0.40%, b by 0.45% and c by 0.12%, and the angles too.", "The r²SCAN gap changes by +10 meV when squeezed and by −8 meV when stretched, so dE/d ln V is −0.45 eV and dE/dP is 2.5 meV per GPa.", "The least direct gap changes by +20 meV when squeezed and by −32 meV when stretched. Those make no single slope. The squeezed side alone gives a dE/d ln V of −1.02 eV and the stretched side −1.62, and neither counts as a result.", "Its elastic constants didn't settle whether the structure is mechanically stable, and these results are for it with its symmetry kept.", "A slope of under 1 eV in the volume is within the method's error, so even its sign is unsure."]}, "run_times": {"this_property": ["r²SCAN relaxation in a fixed cell, 7 runs (50 atoms, 81 k-points): from 76 s (3 steps) to 2.5 min (8 steps) on 16 vCPUs (AMD EPYC), summing to 14 min.", "r²SCAN single point with band energies, 3 runs (50 atoms, 25 k-points): from 31 s to 36 s (both of those: bands at 36 k-points) on 16 vCPUs (AMD EPYC), summing to 99 s.", "Together these used 4.1 vCPU-hours."]}}